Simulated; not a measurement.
{"formula": "Sr2Cu(HSeO3)2(SeO3)2", "space_group": "P-1", "property": "relaxed structure and formation energy", "method": {"name": "r²SCAN", "program": "dft", "known_error": "On oxides and halides in our tests, it missed measured formation enthalpies by 0.07 eV per atom and volumes by 1% on average. Its competing phases and elements may have used any of our builds. Put on one zero, their energies agreed within 0.13 meV per atom in nine of ten, but about one magnetic run in fifty ended in another state."}, "notes": ["The hull is built from a list of measured and predicted phases of these elements, in the same method. Most of those were relaxed by a learned potential and then loosely by DFT, which in a few left the potential's cell as it was.", "In our tests the cohesive energies of 22 transition metals missed by 0.4 eV per atom on average, and a compound carries its elements' errors in proportion.", "A label such as Se1 counts that element's sites, in the structure's order.", "r²SCAN binds monovalent Cu in oxides too weakly against divalent Cu and the metal, by about 0.1 eV for each Cu atom in our test against measurement. So it makes Cu₂O unstable against CuO and Cu, though the real one is stable.", "Its gap is called direct or indirect in the zone of the magnetic cell, which is twice as large as the crystal's primitive cell and folds its bands.", "r²SCAN can choose the wrong magnetic order, or give one to a crystal that really has none."], "caution": "Some of these results are doubtful; see the notes after them.", "structure": {"cell": {"a": 5.269, "b": 6.997, "c": 9.157, "alpha": 66.76, "beta": 75.6, "gamma": 80.44}, "sites": [["Sr", "2i", 0.1692, 0.1913, 0.5586], ["Cu", "1a", 0, 0, 0], ["H", "2i", 0.3691, 0.5966, 0.2423], ["Se", "2i", 0.1959, 0.5458, 0.778], ["Se", "2i", 0.3997, 0.0352, 0.185], ["O", "2i", 0.1277, 0.5301, 0.6147], ["O", "2i", 0.1323, 0.7952, 0.7549], ["O", "2i", 0.2034, 0.8689, 0.1708], ["O", "2i", 0.3058, 0.1117, 0.8374], ["O", "2i", 0.3361, 0.9625, 0.3877], ["O", "2i", 0.4459, 0.4514, 0.2787]], "relaxed_in": "r²SCAN", "before_relaxation": {"source": "a calculated one from the Materials Project", "space_group": "P-1", "cell": {"a": 5.383, "b": 7.29, "c": 9.211, "alpha": 68.1, "beta": 75.43, "gamma": 80.55}, "sites": [["Sr", "2i", 0.1668, 0.1903, 0.5609], ["Cu", "1a", 0, 0, 0], ["H", "2i", 0.3762, 0.5681, 0.2643], ["Se", "2i", 0.1902, 0.5595, 0.772], ["Se", "2i", 0.4021, 0.0289, 0.1876], ["O", "2i", 0.1152, 0.5342, 0.6127], ["O", "2i", 0.1186, 0.7997, 0.7515], ["O", "2i", 0.2026, 0.8715, 0.1706], ["O", "2i", 0.3024, 0.1135, 0.8372], ["O", "2i", 0.3402, 0.9599, 0.3911], ["O", "2i", 0.452, 0.4295, 0.293]]}}, "values": {"formation_energy_eV_per_atom": -1.447, "energy_above_hull_meV_per_atom": 0, "cohesive_energy_eV_per_atom": 4.13, "band_gap_eV": 1.91, "gap_is_direct": false, "least_direct_gap_eV": 1.93, "density_g_per_cm3": 4.15, "volume_Å3_per_atom": 14.26, "magnetic_order": "antiferromagnetic", "kind_of_order_is_decided_in_this_method": true, "net_moment_μB_per_formula_unit": 0.0, "dimensions_of_bonding": 3, "is_polar": false, "nearest_neighbours_Å": {"H–O": 0.98, "Se–O": 1.66, "Cu–O": 1.93, "Sr–O": 2.56}, "neighbours": {"Sr": "9 O at 2.56 to 2.89 Å", "Cu": "4 O (2 at 1.93 and 2 at 1.95 Å) [CuO₄ square]", "H": "1 O at 0.98 Å, facing 1 O at 1.89 Å (O–H···O 176°)", "Se1 and Se2": "3 O at 1.66 to 1.83 Å [SeO₃ trigonal pyramid]", "O1": "1 Se at 1.67 Å and 2 Sr at 2.56 and 2.58 Å", "O2": "1 Se at 1.66 Å and 1 Sr at 2.65 Å", "O3 and O4": "1 Se at 1.73 to 1.74 Å, 1 Cu at 1.93 to 1.95 Å (Se–O–Cu 114 to 123°) and 1 Sr at 2.65 to 2.68 Å", "O5": "1 Se at 1.68 Å and 3 Sr (1 at 2.57, 1 at 2.74 and 1 at 2.89 Å)", "O6": "1 H at 0.98 Å, 1 Se at 1.83 Å and 1 Sr at 2.71 Å"}, "shortest_distances_of_other_pairs_Å": {"Sr–Cu": 3.64}, "lowest_mixture_of_other_formulas": [{"formula": "Sr(HSeO3)2", "space_group": "P-1", "share_of_atoms": 0.524, "formation_energy_eV_per_atom": -1.437, "structure_is_from": "the Materials Project"}, {"formula": "SrCu(SeO3)2", "space_group": "C2/c", "share_of_atoms": 0.476, "formation_energy_eV_per_atom": -1.437, "structure_is_from": "the Materials Project"}], "energy_above_that_mixture_meV_per_atom": -10}, "notes_on_the_results": {"notes": ["DFT reaches this structure both by itself and after a learned potential has taken the relaxation's first steps. No distortion of lower symmetry was looked for, except any that an order of spins or orbitals brings, so the crystal may be unstable against one.", "Through its 9 O, Sr shares edges with 3 Sr, 1 Cu and 2 Se, and corners with 2 Sr and 5 Se. Through its 4 O, Cu shares edges with 2 Sr, and corners with 4 Se. Through its 3 O, Se1 shares corners with 4 Sr. Through its 3 O, Se2 shares edges with 2 Sr, and corners with 1 Sr and 2 Cu.", "The formation energy is relative to fcc Sr (ferromagnetic in r²SCAN, unlike the real metal; the moments lower that metal by about 8 meV per Sr atom), fcc Cu, H₂ molecules, trigonal Se and O₂ molecules.", "Learned potentials relaxed some other structures of this formula and put them higher, and DFT didn't calculate them, so one may still be lower.", "Without a U, the gap in r²SCAN of a compound with moments on an open d shell can be several times too narrow."]}, "run_times": {"relaxation_and_ground_state": ["The learned potential PET-MAD, first guess at the structure, which DFT may not use (21 atoms): 23 s on 4 vCPUs (AMD EPYC).", "r²SCAN single point, 19 runs (spin-polarised): from 8 s (21 atoms, 36 k-points, light settings) to 44 s (42 atoms, 72 k-points) on 16 vCPUs (AMD EPYC), summing to 5.3 min.", "r²SCAN single point (21 atoms, 36 k-points, light settings): 14 s on 4 vCPUs (AMD EPYC).", "r²SCAN relaxation, 2 runs (21 atoms, spin-polarised, 9 steps): 21 s (24 k-points) and 24 s (36 k-points) on 16 vCPUs (AMD EPYC).", "r²SCAN single point with band energies, 2 runs (42 atoms, 72 k-points, spin-polarised): 82 s (bands at 81 k-points) and 86 s (bands at 78 k-points) on 16 vCPUs (AMD EPYC).", "Together these used 2.4 vCPU-hours."]}}